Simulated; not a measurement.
{"formula": "Ag2InAsS4", "space_group": "P1", "property": "effective masses", "method": {"name": "r²SCAN without spin–orbit coupling or phonons, as the bare bands' conductivity masses, averaged over each edge's carriers at 300 K", "program": "The DFT code and BoltzTraP2 26.3.1", "known_error": "In our tests against HSE06 with spin–orbit coupling, r²SCAN's mean masses were 8% off for the electrons of 12 semiconductors and 13% off for the holes of nine, which were mostly too light."}, "notes": ["A carrier's mass is the harmonic mean over directions.", "The distance to the next band is the least at one k-point, among the states within 0.1 eV of the edge.", "Spin–orbit coupling on its heavy atoms can change the masses markedly.", "Coordinates of k are in the reciprocal axes of the conventional cell.", "The remaining notes are on the crystal's structure and ground state.", "r²SCAN puts Cu's and Ag's filled d levels too high, so such a compound's gap is typically 0.6 to 1.1 eV too narrow, and can close."], "caution": "The crystal's structure or ground state is in some doubt; see the notes after the results.", "values": {"electron_mass_mₑ": 0.83, "electron_masses_by_direction_mₑ": {"at 12° from the normal to the ab plane": 0.64, "at 12° from [110]": 0.92, "at 26° from a": 1.0}, "electron_density_of_states_mass_mₑ": 1.3, "effective_density_of_conduction_states_at_300_K_per_cm3": 3.7e+19, "conduction_bottom_at": "near k = (0.15, 0.27, 0.49)", "distance_to_the_next_conduction_band_eV": 0.64, "hole_mass_mₑ": 1.0, "hole_masses_by_direction_mₑ": {"at 2° from a": 0.43, "at 10° from [011]": 2.8, "at 11° from [11−1]": 4.4}, "hole_density_of_states_mass_mₑ": 2.0, "effective_density_of_valence_states_at_300_K_per_cm3": 7.2e+19, "valence_top_at": "zone-boundary point k = (0, 0.5, 0.5)", "distance_to_the_next_valence_band_eV": 0.27}, "structure": {"cell": {"a": 4.104, "b": 6.75, "c": 6.445, "alpha": 82.16, "beta": 72.65, "gamma": 92.71}, "sites": [["Ag", "1a", 0, 0, 0], ["Ag", "1a", 0.2006, 0.7935, 0.5744], ["In", "1a", 0.501, 0.4928, 0.0589], ["As", "1a", 0.7913, 0.2636, 0.5277], ["S", "1a", 0.2399, 0.1362, 0.2927], ["S", "1a", 0.5733, 0.8304, 0.8388], ["S", "1a", 0.8697, 0.5737, 0.3101], ["S", "1a", 1.0244, 0.3683, 0.7815]], "relaxed_in": "r²SCAN", "starting_structure": "a calculated one from the Alexandria database"}, "ground_state": {"method": "r²SCAN", "program": "dft", "energy_above_hull_meV_per_atom": 67, "magnetic_order": "none"}, "notes_on_the_results": {"notes": ["The remaining notes are on the crystal's structure and ground state.", "The crystal's relaxation moved far from the starting structure."]}, "run_times": {"this_property": ["r²SCAN single point with band energies, 5 runs (8 atoms, 160 k-points): from 10 s (bands at 320 k-points) to 20 s (bands at 282 k-points) on 16 vCPUs (AMD EPYC), summing to 71 s.", "r²SCAN single point with band energies (8 atoms, 160 k-points, bands at 1 k-point): 21 s on 4 vCPUs (AMD EPYC).", "BoltzTraP2, band interpolation and Boltzmann transport (8 atoms, 3 bands, 664 irreducible k-points): 13 s on 4 vCPUs (AMD EPYC).", "Together these used 21 vCPU-minutes."]}}